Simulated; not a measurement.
{"formula": "Ba2MnPd3Sb4", "space_group": "P-4m2", "property": "electric field gradients and quadrupole couplings", "method": {"name": "r²SCAN+rVV10", "program": "our DFT code", "known_error": "In our tests on 74 crystals, none a known magnet or with a U, 83 quadrupole couplings lay typically 10% from the measured ones, but small ones can be far off, and in four salts with nearly degenerate d orbitals Fe's Mössbauer splittings were mostly 1.6 to 3 times too large."}, "notes": ["The gradients are for atoms at rest. Vzz is the tensor's principal value of largest size. A coupling is the size of eQVzz/h, for the isotope's tabulated quadrupole moment Q (Stone, IAEA, INDC(NDS)-0833, 2021). A site's number counts its element's sites in the structure's order.", "Spin–orbit coupling is left out, which can move the gradients at and beside Sb. In our tests it moved some heavy elements' by next to nothing, and Bi's in Bi₂Se₃ by over half.", "The gradients are those of the magnetic state, whose order, uneven filling of the orbitals or slight distortion can give a site a gradient or an asymmetry that the structure's symmetry forbids. Where it makes a site's atoms differ, the largest is given. An NQR line leaves out the hyperfine field of that order, which would split it.", "The remaining notes are on the crystal's structure and ground state.", "r²SCAN+rVV10 can give a metal moments that are too large, or that the real one lacks, and can choose the wrong order."], "caution": "Some of these results are doubtful; see the notes after them.", "structure": {"cell": {"a": 4.713, "c": 11.041}, "sites": [["Ba", "2g", 0, 0.5, 0.2501], ["Mn", "1a", 0, 0, 0], ["Pd", "1b", 0.5, 0.5, 0], ["Pd", "2g", 0, 0.5, 0.6214], ["Sb", "1c", 0.5, 0.5, 0.5], ["Sb", "1d", 0, 0, 0.5], ["Sb", "2g", 0, 0.5, 0.8694]], "relaxed_in": "r²SCAN+rVV10", "starting_structure": "a calculated one from the Alexandria database"}, "values": {"sites": {"Ba": {"Vzz_1e21_V_per_m2": 2.79, "asymmetry": 0.57, "isotope": "137Ba", "quadrupole_coupling_size_MHz": 15.9, "highest_NQR_line_MHz": 8.36}, "Mn": {"Vzz_1e21_V_per_m2": 0.69, "asymmetry": 0.0, "isotope": "55Mn", "quadrupole_coupling_size_MHz": 5.54, "highest_NQR_line_MHz": 1.66}, "Pd1": {"Vzz_1e21_V_per_m2": 0.35, "asymmetry": 0.0, "isotope": "105Pd", "quadrupole_coupling_size_MHz": 5.57, "highest_NQR_line_MHz": 1.67}, "Pd2": {"Vzz_1e21_V_per_m2": -3.13, "asymmetry": 0.14, "isotope": "105Pd", "quadrupole_coupling_size_MHz": 49.9, "highest_NQR_line_MHz": 14.9}, "Sb1": {"Vzz_1e21_V_per_m2": -24.0, "asymmetry": 0.0, "Vzz_axis": "along c", "isotope": "121Sb", "quadrupole_coupling_size_MHz": 315, "highest_NQR_line_MHz": 94.5}, "Sb2": {"Vzz_1e21_V_per_m2": -24.2, "asymmetry": 0.0, "Vzz_axis": "along c", "isotope": "121Sb", "quadrupole_coupling_size_MHz": 318, "highest_NQR_line_MHz": 95.4}, "Sb3": {"Vzz_1e21_V_per_m2": -7.42, "asymmetry": 0.31, "Vzz_axis": "at right angles to c", "isotope": "121Sb", "quadrupole_coupling_size_MHz": 97.4, "highest_NQR_line_MHz": 28.7}}}, "ground_state": {"method": "r²SCAN+rVV10", "program": "our DFT code", "energy_above_hull_meV_per_atom": 0, "magnetic_order": "antiferromagnetic", "kind_of_order_is_decided_in_this_method": false}, "notes_on_the_results": {"notes": ["By Löwdin's projections, Sb1's p orbital along the axis of Vzz holds 1.28 electrons, and the two across it 1.04 each on average; Sb2's p orbital along the axis of Vzz holds 1.28 electrons, and the two across it 1.04 each on average; Sb3's p orbital along the axis of Vzz holds 1.33 electrons, and the two across it 1.25 each on average. These counts move charge from anions to cations, so they compare only between sites with like neighbours, and to about 0.03 electron. In our tests such counts followed large changes of a gradient, but not always those of about 10%.", "The gradient at Pd1 and Pd2 is what is left of large parts that cancel. In our repeats of gradients over 0.3 × 10²¹ V/m² that passed our other checks, our DFT code's and VASP's sizes differed by over a quarter at 3 of 36 sites of Pd and 12 of 55 of Pt.", "At Ba, Mn, Pd1 and Pd2, a coarser mesh of k-points may change the gradient by up to a quarter, or by 0.04 × 10²¹ V/m² where it is small.", "The remaining notes are on the crystal's structure and ground state.", "The magnetic order is undecided, since the lowest states are too close to rank with confidence."]}, "run_times": {"this_property": ["Our DFT code, r²SCAN+rVV10 single point with electric field gradients, 2 runs (20 atoms, spin-polarised): 79 s (256 k-points) and 2.4 min (392 k-points) on 16 vCPUs (AMD EPYC).", "Our DFT code, r²SCAN+rVV10 single point (20 atoms, 256 k-points, spin-polarised): 1.7 min on 16 vCPUs (AMD EPYC).", "Together these used 86 vCPU-minutes."]}}